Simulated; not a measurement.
{"title": "Selective deposition: Hf(NMe₂)₄ [tetrakis(dimethylamido)hafnium] on a layer of the inhibitor FC₆H₄NH₂ [4-fluoroaniline] on amorphous HfO₂ with 6.7 OH per nm²", "layer": {"each_molecule_binds_by": "FC₆H₄NH₂ + OH* → C₆H₅NF* + H₂O", "molecules_in_the_full_cell": 4, "molecules_per_nm2": 3.3, "note": "The layer is taken as given here, whether or not it would form and last at a process's temperature. Its groups differ in their H atoms, and by their shortest bonds the cell has 3 C₆H₅NF and 1 C₆H₆NF."}, "notation": "A star marks what is bound to the surface, and an inhibitor's group is written as its formula in square brackets.", "series": [{"series": "Selective deposition: Hf(NMe₂)₄ [tetrakis(dimethylamido)hafnium] on a layer of FC₆H₄NH₂ [4-fluoroaniline] on each surface", "what_changes": "the surface"}, {"series": "Selective deposition: each precursor on a layer of FC₆H₄NH₂ [4-fluoroaniline] on amorphous HfO₂ with 6.7 OH per nm²", "what_changes": "the precursor"}, {"series": "Selective deposition: Hf(NMe₂)₄ [tetrakis(dimethylamido)hafnium] on a layer of each inhibitor on amorphous HfO₂ with 6.7 OH per nm²", "what_changes": "the inhibitor"}], "method": {"slab": "The slab was cut from a glass that the learned potential PET-MAD-S 1.6 quenched from the melt, and that r²SCAN+rVV10 relaxed to zero stress. Its lower part is held, and carries three split water molecules. That potential placed the water, and annealed the slab, and r²SCAN+rVV10 then chose among several forms. Learned potentials proposed the layer's packing. For this record DFT relaxed all but the 49 held atoms of the slab's 149 (Hf₂₈C₂₄H₃₀N₄O₅₉F₄), in a periodic cell of 11.05 by 10.82 Å at 92° (1.19 nm²) that is 35 Å high. Those atoms and that height are the full layer's.", "dft": "Plane-wave PAW DFT, with a cutoff of 570 eV (around which the plane waves fade out), the Γ point alone, Gaussian smearing of 0.01 eV and a dipole correction. Each gas is one molecule in a box, at the same cutoff. Structures were converged on r²SCAN+rVV10's own forces, to 0.05 eV/Å, or at worst 0.1, unless a doubt says otherwise, by our optimiser, in which a learned potential only chooses the next point. Each energy is then a single point with a search for lower electronic states, magnetic ones included. The values in HSE06-D3(BJ), optB88-vdW, rev-vdW-DF2 and ωB97M-V are such single points on r²SCAN+rVV10's structures, and not those methods' own minima or saddles.", "search": "The structures were proposed by the potential PET-MAD (PET-MAD-S 1.6, learned from r²SCAN without spin), with D3(BJ) added. For binding, the whole precursor was dropped on the layer from up to 30 starts, and the lowest were briefly annealed with the layer. A reaction's own start counts as bound too, unless the potential's way in to it has a hump that would hinder it. A lower start behind such a hump is noted, or listed as a reaction if it binds by over 1.8 eV. Each search's energies count from the lowest, in DFT, of a few forms of the layer alone, among them any lower one that it had itself made. These reactions were searched, unless a note says otherwise: the sort that is fastest on the clean face and up to two others, at the roomiest places that the layer leaves, and the likeliest of a few sorts of attack on the inhibitor. For each, the precursor was lowered into the layer from up to 30 starts, held with its bonds half made, and annealed. The lowest structures were climbed to saddles, or scanned along those bonds. Where the top was low, the precursor was also drawn back out by stages, to look for a higher point on its way in. DFT then converged the best path's top and its products, but didn't follow the path between them. A saddle has a negative curvature in DFT along the reacting bonds, and may have soft unstable motions besides. Where none was reached, the top is a structure that springs held, without the springs' energy, which can lie above or below the true saddle. Where the way in has a top too, the values are for the one whose free energy at 500 K is estimated to be higher, and each rate takes whichever is higher by its own method and temperature. A second learned potential also annealed some of the best structures, and its structure is used where DFT found that clearly lower. A lower pose or path, or another reaction altogether, may exist.", "states": "All of these are r²SCAN+rVV10's, unless a key names another method. An atom's number is its place in the cell, and a bonded neighbour is any atom within about 1.3 times the sum of the covalent radii, which at a saddle can be a mere contact. Energies count from the surface before the step, with any arriving gas far away. A slab's gap and edges are those of the whole thin slab at its k-points, surface states and underside included, so they aren't the material's own. The dipole is the whole cell's, and is positive where its positive end is on top. The room above a site is the mean distance to the inhibitors' nearest heavy atom from points 1.5, 3 and 4.5 Å above it, each counted up to 6 Å. Positions are those of the precursor and the atoms that hold it, with the vacuum along +z.", "rates": "Rates are by transition-state theory, from each named method's energies on r²SCAN+rVV10's structures, with a value for each temperature. The spread is the range of the methods' logarithms. rev-vdW-DF2 and optB88-vdW are close kin, so their agreement shows little. Gases are ideal, with their translation, rigid rotation, symmetry number and spin. Calculated vibrations are r²SCAN+rVV10's harmonic ones, of the whole molecule and of the surface's light atoms that it engages. A small imaginary one counts as real, and any under 50 cm⁻¹ is raised to that. Estimated vibrations come from a rule of ours, which turns a gas's rigid motions into soft vibrations and is fitted to calculated ones, so their prefactors are only typical ones. On 919 calculated states, most of them outside that fit, it misses the free energy's thermal part by 12% on average (about 13-fold in a rate at 280 °C), and by far more with bulky ligands, so it's shifted to match a like calculated state where there is one. For a bulky precursor that is bonded or reacting on an insulator's layer, that shift instead comes from fits of ours to how tightly its structure is held, made on about 4,000 calculated states. With each face left out in turn, they miss those states' thermal part by 5% on average (about threefold in a rate at 250 °C). They're less sure in the most crowded states, and at a top that is no saddle. Every site is taken to cover 0.2 nm², to match the calculated one, to ignore its neighbours and to trap each molecule that strikes it while it's empty. Desorption follows from that by detailed balance. “At once” marks a constant over kT/h, about 10¹³ s⁻¹, where this theory fails and no spread is given. A reaction's rate is how fast an unreacted site is converted for good, if that were its only reaction. A product can fall back until its by-product leaves, or until a further step uses it up, which is assumed to take a second. Only the time that a site spends unreacted is counted, so a rate can exceed that step's. A reaction with no barrier, whose product lies below the bound molecule, is taken straight from the gas, with no wait as that molecule, so its rate is an upper limit. The rate includes the wait for a molecule, so it can't exceed the collisions, and methods that all reach that limit may still differ on the barrier. Tunnelling, other conformers and a weakly bound molecule's free gliding are left out, so the spread isn't the whole error. These are single steps on an ideal face, and not rates of growth."}, "known_errors": ["A second check judged r²SCAN+rVV10's mean errors by pass marks that we fixed beforehand. Its measurements are mostly of small molecules, and its desorptions mostly of weakly bound ones, near 200 K. The 55 free-energy barriers to desorption from metals were 22% off, mostly too high, which passes, but is no better than guessing one value for all (rev-vdW-DF2 was 30% off, mostly too low, and misses). Without Au and Ag r²SCAN+rVV10's error is 32%, which would miss. The 31 on bare oxides and graphite were 18% off, which passes (rev-vdW-DF2 was 29% off, and misses). The 20 prefactors of desorption were 1.5 decades off, mostly too high, which only just passes, but is no better than guessing one value for all. The 16 free-energy barriers to a first reaction on metals were 26% off, mostly too low, which misses (rev-vdW-DF2 was 26% off, mostly too low, and misses). The 14 free-energy barriers to a layer's decomposition on metals were 51% off, mostly too high, which misses, and is no better than guessing one value for all (rev-vdW-DF2 was 50% off, and misses). The worst was four times too high, in a perfect layer that left its fragments no free site, and 3 more layers gave no value. The 10 chances that a precursor reacts at a collision were 4.2 decades off, too high in 8, which misses, and is no better than guessing one value for all (rev-vdW-DF2 was 4.0 decades off, too high in 8, and misses). About half of those references are our estimates from the dose that saturates a face, whereas the calculation is for its best site. The 12 chances that H₂ or CH₄ reacts at a collision with a metal were 1.6 decades off, too high in 12, which passes (rev-vdW-DF2 was 1.0 decades off, too high in 10, and passes). The 43 full layers' densities were 27% off, which misses. On metals the outcome was right for 42 of 43 molecules that react on heating, and 18 of 27 that leave whole, which misses. Another 5 of its slowest cases hadn't ended. No rate was checked for a precursor of Mo, Ru or Hf, on a native oxide, or for any precursor on a layer.", "The layer is one packing in a small periodic cell, on an ideal slab, and a missing molecule repeats in every cell. A real layer has a range of gaps, and boundaries and dirt, and can spread aside to make room. A co-reactant can also change it, as by hydrolysing a silane's remaining ligands. So these numbers don't say whether a real film grows. No barrier in a layer has been checked against a measurement.", "Forty cases on layers were searched again, from another seed and with twice the effort. In r²SCAN+rVV10, 76 bound states moved by 0.06 eV on average (5% of the binding), and three were lower by 0.2 to 0.9 eV. 126 reactions' tops moved by 0.15 eV (13% of their mean distance from the gas's level): 12 were lower by 0.2 to 1.3 eV, and 14 higher by 0.2 to 1.0. Both searches share their potentials and their rules for sites, and can miss the same path.", "Outside the rates, energies are electronic ones, extrapolated to no smearing, with no zero-point, thermal or entropy terms and no spin–orbit coupling. They hold for this slab and coverage, and the slab's size wasn't varied for this case.", "These are calculated steps on ideal slabs, and no forecast of whether or where a film grows, even where the methods agree. A rule that we built on such steps called 22 of 50 published cases of selective deposition rightly (44%), where always saying “no selectivity” gets 25."], "doubts": ["This is one patch of 1.2 nm² of one glass, whose sites differ from each other and from other patches'."], "run_times": ["annealing of the layer with the learned potential PET-MAD and D3(BJ), 2 runs (138 to 149 atoms): 411 to 878 s each on 16 vCPUs (AMD EPYC).", "search for the precursor's poses on the layer with the learned potential PET-MAD and D3(BJ), 2 runs (175 to 186 atoms): 1,227 to 1,261 s each on 16 vCPUs (AMD EPYC).", "search for the precursor's reaction in the layer with the learned potential PET-MAD and D3(BJ), 6 runs (175 to 186 atoms): 3,235 to 5,664 s each on 16 vCPUs (AMD EPYC).", "r²SCAN+rVV10 relaxation of a molecule in the DFT code, with the learned potential PET-MAD choosing the steps (37 atoms): 141 s on 16 vCPUs (AMD EPYC).", "r²SCAN+rVV10 single point of a molecule in the DFT code, with a search for lower electronic states (37 atoms): 52 s on 16 vCPUs (AMD EPYC).", "r²SCAN+rVV10 relaxation, with the learned potential PET-MAD choosing the steps, 24 runs (138 to 186 atoms): 34 to 433 s each on 16 vCPUs (AMD EPYC, Intel Xeon).", "anneals by molecular dynamics, and relaxations with a learned potential, and not DFT, 10 runs (175 to 186 atoms): 134 to 248 s each on one shared H100.", "r²SCAN+rVV10 single point, with a search for lower electronic states, 21 runs (138 to 186 atoms): 234 to 967 s each on 16 vCPUs (AMD EPYC, Intel Xeon).", "r²SCAN+rVV10 search for a saddle in the DFT code, with the learned potential PET-MAD choosing the steps, 6 runs (175 to 186 atoms): 158 to 630 s each on 16 vCPUs (AMD EPYC, Intel Xeon).", "r²SCAN+rVV10 relaxation of a molecule in the DFT code, with the learned potential PET-MAD choosing the steps (10 atoms): 38 s on 8 vCPUs (AMD EPYC).", "r²SCAN+rVV10 single point of a molecule in the DFT code, with a search for lower electronic states (10 atoms): 46 s on 8 vCPUs (Intel Xeon).", "rev-vdW-DF2 single point, with a search for lower electronic states, 2 runs (138 to 149 atoms): 102 to 229 s each on 16 vCPUs (AMD EPYC, Intel Xeon).", "optB88-vdW single point, with a search for lower electronic states, 2 runs (138 to 149 atoms): 72 to 96 s each on 16 vCPUs (AMD EPYC).", "HSE06-D3(BJ) single point, with a search for lower electronic states, 2 runs (138 to 149 atoms): 1,286 to 1,554 s each on 16 vCPUs (Intel Xeon).", "ωB97M-V single point, with a search for lower electronic states, 2 runs (138 to 149 atoms): 2,914 to 4,185 s each on 16 vCPUs (AMD EPYC, Intel Xeon).", "rev-vdW-DF2 single point of a molecule in the DFT code, with a search for lower electronic states (37 atoms): 38 s on 16 vCPUs (AMD EPYC).", "optB88-vdW single point of a molecule in the DFT code, with a search for lower electronic states (37 atoms): 36 s on 16 vCPUs (AMD EPYC).", "HSE06-D3(BJ) single point of a molecule in the DFT code, with a search for lower electronic states (37 atoms): 13 s on one H100.", "ωB97M-V single point of a molecule in the DFT code, with a search for lower electronic states (37 atoms): 27 s on one H100.", "rev-vdW-DF2 single point of a molecule in the DFT code, with a search for lower electronic states (10 atoms): 28 s on 8 vCPUs (Intel Xeon).", "optB88-vdW single point of a molecule in the DFT code, with a search for lower electronic states (10 atoms): 27 s on 8 vCPUs (Intel Xeon).", "HSE06-D3(BJ) single point of a molecule in the DFT code, with a search for lower electronic states (10 atoms): 36 s on 8 vCPUs (Intel Xeon).", "ωB97M-V single point of a molecule in the DFT code, with a search for lower electronic states (10 atoms): 141 s on 8 vCPUs (Intel Xeon).", "rev-vdW-DF2 single points on 9 structures in the DFT code, with a search for lower electronic states (186 atoms): 845 s on 16 vCPUs (AMD EPYC).", "optB88-vdW single points on 9 structures in the DFT code, with a search for lower electronic states (186 atoms): 787 s on 16 vCPUs (AMD EPYC).", "HSE06-D3(BJ) single points on 9 structures in the DFT code, with a search for lower electronic states (186 atoms): 6,235 s on 16 vCPUs (AMD EPYC).", "ωB97M-V single points on 9 structures in the DFT code, with a search for lower electronic states (186 atoms): 24,030 s on 16 vCPUs (AMD EPYC).", "r²SCAN+rVV10 force constants by finite differences in the DFT code, 17 runs (37 to 186 atoms): 204 to 4,926 s each on 16 vCPUs (AMD EPYC, Intel Xeon).", "rev-vdW-DF2 single points on 10 structures in the DFT code, with a search for lower electronic states (175 atoms): 847 s on 16 vCPUs (AMD EPYC).", "optB88-vdW single points on 10 structures in the DFT code, with a search for lower electronic states (175 atoms): 2,382 s on 16 vCPUs (Intel Xeon).", "HSE06-D3(BJ) single points on 10 structures in the DFT code, with a search for lower electronic states (175 atoms): 12,071 s on 16 vCPUs (Intel Xeon).", "ωB97M-V single points on 10 structures in the DFT code, with a search for lower electronic states (175 atoms): 22,655 s on 16 vCPUs (AMD EPYC)."]}